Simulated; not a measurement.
{"formula": "YNi2Si2", "space_group": "I4/mmm", "property": "surface energy and work function", "of": {"face": "(1 0 3)", "termination": "Ni, with Si at 0.33 Å beneath it as cut"}, "method": {"name": "r²SCAN on a slab", "program": "dft", "known_error": "In our r²SCAN tests, work functions were 0.2 eV too low on average and up to 0.7 (37 faces of 16 crystals), and five elements' mean surface energies within 21% of measurement; compounds' are untested."}, "notes": ["The slab has no spin, so any moment that Ni would take up at the face is left out.", "The surface stress is rough: in our test on one face of a metal, it went from 0.8 to 1.9 N/m with the mesh and the thickness.", "The slab is bare and stoichiometric. A learned potential (PET-OMat) chose its cut and starting positions, from which r²SCAN relaxed it. A reconstruction may have been missed, and no other thickness was tried."], "values": {"surface_energy_J_per_m2": 1.58, "work_function_eV": 4.13, "tensile_surface_stress_averaged_over_directions_N_per_m": 0.6, "outer_atoms_move_out_from_slab_middle_A": {"Ni": -0.33}}, "structure": {"cell": {"a": 3.946, "c": 9.499}, "sites": [["Y", "2a", 0, 0, 0], ["Ni", "4d", 0, 0.5, 0.25], ["Si", "4e", 0, 0, 0.3719]], "relaxed_in": "r²SCAN", "starting_structure": "a measured one from the Crystallography Open Database", "slab": {"atoms": 30, "thickness_A": 14.8, "surface_cell": {"a": 3.95, "b": 7.84, "gamma": 104.6}}}, "ground_state": {"method": "r²SCAN", "program": "dft", "energy_above_hull_meV_per_atom": 0, "magnetic_order": "none"}, "notes_on_the_results": {"notes": ["The cut breaks 20.0 Y–Ni (3.09 Å), 13.4 Y–Si (3.04 Å), 6.7 Ni–Ni (2.79 Å), 6.7 Ni–Si (2.29 Å) and 3.3 Si–Si (2.43 Å) bonds per nm², for the two new faces together."]}, "run_times": {"this_property": ["The learned potential PET-OMat, first guess at the structure, which DFT may not use (5 atoms): 10 s on 4 vCPUs (Intel Xeon).", "The learned potential PET-OMat, screening and relaxations of candidate slabs, 3 runs (at most 112 atoms): from 29 s (1 face) to 2.1 min (13 faces) on 16 vCPUs (AMD EPYC), summing to 3.2 min.", "r²SCAN relaxation in a fixed cell, 2 runs (cell with vacuum): 22 s (15 atoms, 100 k-points, 5 steps) and 3.0 min (30 atoms, 50 k-points, 4 steps) on 4 vCPUs.", "r²SCAN relaxation in a fixed cell, 2 runs (cell with vacuum): 34 s (20 atoms, 100 k-points, 4 steps) and 52 s (40 atoms, 40 k-points, 5 steps) on 16 vCPUs (AMD EPYC).", "r²SCAN single point, 5 runs: from 9 s (5 atoms, 14×14×14 k-mesh) to 3.1 min (30 atoms, 98 k-points, cell with vacuum) on 4 vCPUs, summing to 6.5 min.", "r²SCAN single point, 3 runs: from 28 s (10 atoms, 1,512 k-points) to 56 s (40 atoms, 84 k-points, cell with vacuum) on 16 vCPUs (AMD EPYC), summing to 2.2 min.", "Together these used 2.5 vCPU-hours.", "These runs were for 4 cuts of its faces together."]}}